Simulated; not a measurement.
{"formula": "La2Ir3Ge5", "space_group": "Ibam", "property": "plasma frequency and Fermi velocity", "method": {"name": "r²SCAN", "program": "The DFT code and BoltzTraP2 26.3.1", "known_error": "In our tests on 28 metals, its plasma frequencies missed the measured ones by 13% in the median and were mostly too high, most of all in the magnets Fe and FeSn, at 1.7 and 2.6 times the measured."}, "notes": ["BoltzTraP2 interpolated the bands from 5067 irreducible k-points. The sums over the Fermi surface are at 300 K, without spin–orbit coupling. The plasma frequency is Drude's, unscreened. All electrons are taken to have one mean free path λ, which isn't calculated. Correlations that make electrons heavier are left out."], "structure": {"cell": {"a": 10.264, "b": 12.06, "c": 6.123}, "sites": [["La", "8j", 0.2306, 0.3685, 0], ["Ir", "4a", 0, 0, 0.25], ["Ir", "8j", 0.111, 0.6403, 0], ["Ge", "4b", 0.5, 0, 0.25], ["Ge", "8g", 0, 0.2278, 0.25], ["Ge", "8j", 0.1561, 0.1019, 0]], "relaxed_in": "r²SCAN", "starting_structure": "a calculated one from the Materials Project"}, "values": {"plasma_frequency_eV": 2.39, "rms_fermi_velocity_1e5_m_per_s": 3.5, "resistivity_times_mean_free_path_1e-16_ohm_m2": 33.6, "lowest_plasma_frequency_eV": 2.25, "highest_plasma_frequency_eV": 2.57, "resistivity_times_mean_free_path_along_best_axis_1e-16_ohm_m2": 30.6, "resistivity_times_mean_free_path_along_worst_axis_1e-16_ohm_m2": 36.3}, "ground_state": {"method": "r²SCAN", "program": "dft", "energy_above_hull_meV_per_atom": 0, "magnetic_order": "none"}, "notes_on_the_results": {"notes": ["The plasma frequency is 2.57 eV along c, 2.34 along a and 2.25 along b, with a root mean square of 2.39.", "The resistivity times λ is 30.6 × 10⁻¹⁶ Ω m² along c, 34.4 along b and 36.3 along a, with a harmonic mean of 33.6."]}, "run_times": {"this_property": ["r²SCAN single point with band energies, 17 runs (20 atoms, 144 k-points): from 19 s (bands at 51 k-points) to 2.4 min (bands at 845 k-points) on 16 vCPUs (AMD EPYC), summing to 26 min.", "BoltzTraP2, band interpolation and Boltzmann transport, 5 runs (20 atoms, 6 bands): from 2 s (51 irreducible k-points) to 20 s (1,718 irreducible k-points) on 4 vCPUs (AMD EPYC), summing to 33 s.", "BoltzTraP2, band interpolation and Boltzmann transport (20 atoms, 6 bands, 5,067 irreducible k-points): 94 s on 32 vCPUs (AMD EPYC).", "Together these used 7.8 vCPU-hours."]}}